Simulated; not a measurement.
{"formula": "Ag2HgSiTe3Se", "space_group": "Cm", "property": "point defect", "of": {"defect": "Te vacancy", "site": ["Te", "2a", 0.3158, 0, 0.7897]}, "method": {"name": "HSE06 supercell at one k-point, with the atoms held where r²SCAN+rVV10 left them after a search in PBEsol, and corrected for its size", "program": "VASP 6.6.1, with our DFT code for the band gap and the permittivities, and pydefect 0.10.1 for the correction", "known_error": "Seven anion vacancies' levels were 0.5 eV from measured ones on average."}, "notes": ["Only the nearest neighbours are listed, so longer bonds may be left out.", "The remaining notes are on the crystal's structure and ground state.", "r²SCAN+rVV10 puts Cu's and Ag's filled d levels too high, so such a compound's gap is typically 0.6 to 1.1 eV too narrow, and can close."], "caution": "Some of these results are doubtful; see the notes after them.", "values": {"host_band_gap_eV": 0.93, "stable_charges": [2, 0], "further_charges_may_be_stable": true, "transition_levels": [{"charges": "+2/0", "above_valence_band_eV": 0.29, "below_conduction_band_eV": 0.64}]}, "structure": {"cell": {"a": 8.889, "b": 8.701, "c": 7.447, "beta": 125.55}, "sites": [["Ag", "4b", 0, 0.2259, 0], ["Hg", "2a", 0.4059, 0, 0.4877], ["Si", "2a", 0.9628, 0, 0.532], ["Te", "2a", 0.3158, 0, 0.7897], ["Te", "4b", 0.3719, 0.2748, 0.27], ["Se", "2a", 0.8376, 0, 0.7218]], "relaxed_in": "r²SCAN+rVV10", "starting_structure": "a calculated one from the Open Quantum Materials Database"}, "ground_state": {"method": "r²SCAN+rVV10", "program": "our DFT code", "energy_above_hull_meV_per_atom": 45, "magnetic_order": "none"}, "notes_on_the_results": {"notes": ["Charges from +2 to 0 were calculated, in a supercell of 48 atoms whose images lie 11.5 Å apart. There, at one mean-value k-point, away from Γ, VASP relaxed eight defect structures with PBEsol, and then, with r²SCAN+rVV10, the best at each charge that the defect held. A relaxation stops, often at its first step in the second functional, once it is predicted to gain under 4 meV more in the first or 8 meV in the second, and that gain is counted. One that runs out of steps may have up to 50 meV left. The size correction (after Kumagai and Oba) uses a static permittivity taken as 10.2 to 15.9 by axis. In our DFT code's perturbation theory with r²SCAN a polar vibration is too near zero in frequency to fix the permittivity, and that vibration is taken as real and very soft. That functional gives this crystal a direct gap of only 0.53 eV, so the permittivity is a rough one, from a coarse k-mesh that avoids the points of high symmetry. Of two sites it is on the one that is lowest at a charge of +2, by 0.01 eV in PBEsol. Its other charges were started only there, and on another site its levels may differ.", "VASP then ran HSE06 on three of the defect's structures and on the perfect cell, with the atoms held. Those are the states that were stable in r²SCAN or might become so, and the hybrid hasn't tested any other charge. The valence-band top is the perfect cell's highest level, moved by r²SCAN's step from its k-point to the true top, and the gap of 0.9 eV is HSE06's by our DFT code. These values leave out spin–orbit coupling, which narrows the ground state's gap by 0.09 eV.", "As the Fermi level rises through the gap, the defect's charge goes from +2 to 0. (+2/0) lies 0.29 eV above the valence-band top and 0.64 eV below the conduction-band bottom. It takes more than one electron at once (negative U), and there the charge +1 lies 0.16 eV higher. No negative state was found to be stable in the gap.", "Counting from the valence-band top, the study from r²SCAN+rVV10's energies, in the same gap, has (+2/0) at 0.23 eV.", "At a charge of +2, one Hg atom nearby moves 1.1 Å away from the site, and then has 1 Se at 2.68 Å and 2 Te at 2.76 Å. At a charge of 0, one Hg atom nearby moves 1.1 Å away from the site, and then has 1 Se at 2.68 Å and 2 Te at 2.76 Å.", "No run was made at a negative charge, since the search stops where PBEsol shows no level of the defect's own for more electrons, so such a state isn't ruled out. That near the valence-band top, and at so high a charge, (+2/0) may not lie in the gap at all, given the error of the correction for the cell's size. Not every starting structure settled in the search for a distortion that traps an electron at a charge of +2, so a lower state at a charge of +1 may have been missed.", "The remaining notes are on the crystal's structure and ground state.", "The crystal's relaxation moved far from the starting structure."]}, "run_times": {"this_property": ["Our DFT code, r²SCAN single point, 2 runs (8 atoms): 20 s (36 k-points) and 98 s (180 k-points) on 4 vCPUs (Intel Xeon).", "Our DFT code, r²SCAN single point with band energies, 2 runs (8 atoms, 100 k-points): 19 s (bands at 5 k-points) and 61 s (bands at 177 k-points) on 4 vCPUs (Intel Xeon).", "Our DFT code, HSE06 single point with band energies (8 atoms, 75 k-points, bands at 3 k-points): 2.3 min on 16 vCPUs (Intel Xeon).", "Our DFT code, HSE06 single point (8 atoms, 75 k-points): 2.2 min on 16 vCPUs (AMD EPYC).", "Our DFT code, r²SCAN single point with band energies (8 atoms, 75 k-points, bands at 4 k-points): 15 s on 4 vCPUs (AMD EPYC).", "Our DFT code, r²SCAN DFPT permittivity and Born charges with their ground state (8 atoms, 32 k-points): 5.7 min on 4 vCPUs (AMD EPYC 9R45).", "Our DFT code, r²SCAN DFPT Γ-point phonons with their ground state (8 atoms, 32 k-points): 38 min on 4 vCPUs (Intel Xeon 6975P-C).", "pydefect, finite-size charge corrections, 9 runs: 2 to 4 s each on 4 vCPUs (AMD EPYC), summing to 23 s.", "Its runs, timed or not, include those on the perfect crystal, and the semilocal search for the defect's structures."]}}